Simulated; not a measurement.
{"formula": "KCdICl2", "space_group": "Cmcm", "property": "spin–orbit splittings at the band edges", "method": {"name": "r²SCAN with spin–orbit coupling", "program": "dft", "known_error": "In our tests on 11 semiconductors with no atom heavier than tellurium, r²SCAN's split-off energies were typically 5% under the measured ones (in Carrier and Wei, arXiv:cond-mat/0403409), while its gaps are usually too narrow, and its spin splittings have had only one test against measurement (Sakano et al., arXiv:1205.3005)."}, "notes": ["The bands, and so the gap, were made self-consistent with spin–orbit coupling, with no atom moved.", "The crystal has an inversion, which with time reversal keeps every level twofold, so no band's spins are split.", "Coordinates of k are in the reciprocal axes of the conventional cell.", "The remaining notes are on the crystal's structure and ground state.", "The gap of a halide in r²SCAN+rVV10 is typically 25 to 35% too narrow, by our tests.", "With spin–orbit coupling a gap in r²SCAN+rVV10 is usually too narrow, so it needn't be nearer the real one than the gap without."], "caution": "Some of these results are doubtful; see the notes after them.", "values": {"r²SCAN_gap_without_the_coupling_eV": 3.14, "r²SCAN_gap_with_the_coupling_eV": 2.88, "valence_top_at": "zone-boundary point k = (0.5, 0.5, 0)", "conduction_bottom_at": "Γ", "valence_spin_splitting_meV": 0, "valence_spin_splitting_coefficient_α_eV_Å": 0, "conduction_spin_splitting_meV": 0, "conduction_spin_splitting_coefficient_α_eV_Å": 0}, "structure": {"cell": {"a": 4.448, "b": 15.521, "c": 8.849}, "sites": [["K", "4c", 0, 0.2762, 0.25], ["Cd", "4a", 0, 0, 0], ["I", "4c", 0, 0.5243, 0.25], ["Cl", "8f", 0, 0.1561, 0.5332]], "relaxed_in": "r²SCAN+rVV10", "starting_structure": "a calculated one from the Alexandria database"}, "ground_state": {"method": "r²SCAN+rVV10", "program": "dft", "energy_above_hull_meV_per_atom": 54, "magnetic_order": "none"}, "notes_on_the_results": {"notes": ["Without the coupling, the valence edge at the zone-boundary point k = (0.5, 0.5, 0) has three levels within 370 meV. With it, the second pair of levels there lies 329 meV lower than the first, and the third 619 meV lower. The closest fit to one threefold level has a split-off energy of 399 meV, with the reverse of the coupling's sign in p orbitals. That doesn't count as a value, since levels so far apart may be unrelated, and fit by chance.", "Without the coupling, the conduction edge isn't a threefold level that lies clear of the other bands, so it gets no split-off energy."]}, "run_times": {"this_property": ["r²SCAN single point, 2 runs (10 atoms): 11 s (45 k-points) and 21 s (144 k-points) on 4 vCPUs (Intel Xeon).", "r²SCAN single point with band energies, 2 runs (10 atoms, 45 k-points): 15 s (bands at 31 k-points) and 33 s (bands at 62 k-points) on 4 vCPUs (Intel Xeon).", "r²SCAN+SOC single point with band energies (10 atoms, 45 k-points, with a search for the band edges over many further k-points): 21 s on 16 vCPUs (Intel Xeon).", "Together these used 11 vCPU-minutes."]}}